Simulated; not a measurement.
{"formula": "Ta6W5Mn", "space_group": "Immm", "property": "magnetic moments under pressure", "method": {"name": "r²SCAN, from cells of slightly less and more volume with the shape and atoms relaxed, at 0 K", "program": "dft", "known_error": "In our tests of r²SCAN on three strongly magnetic metals, the net moment's fall with pressure was within 12% of the measured one in two of them, but three times too small in YFe₂, and in 29 crystals whose d ln m/d ln V was 1 or more, another meta-GGA found no magnetic order in half, and typically differed by a factor of two in the rest."}, "notes": ["The values leave out spin–orbit coupling.", "The remaining notes are on the crystal's structure and ground state.", "r²SCAN can give a metal moments that are too large, or that the real one lacks, and can choose the wrong order."], "caution": "Some of these results are doubtful; see the notes after them.", "structure": {"cell": {"a": 4.543, "b": 6.425, "c": 13.656}, "sites": [["Ta", "4g", 0, 0.2477, 0], ["Ta", "8l", 0, 0.251, 0.3329], ["W", "2b", 0, 0.5, 0.5], ["W", "4i", 0, 0, 0.1668], ["W", "4j", 0.5, 0, 0.3362], ["Mn", "2c", 0.5, 0.5, 0]], "relaxed_in": "r²SCAN", "starting_structure": "a calculated one from the Alexandria database"}, "values": {"log_moment_slope_with_log_volume": null, "hydrostatic_bulk_modulus_GPa": 197}, "ground_state": {"method": "r²SCAN", "program": "dft", "energy_above_hull_meV_per_atom": 39, "magnetic_order": "antiferromagnetic"}, "notes_on_the_results": {"notes": ["With 2% less and more volume (steps of 0.02 in ln V), and the shape and atoms relaxed, in the same magnetic order, the pressure changes by +3.80 and −4.07 GPa, which is a bulk modulus of 197 GPa. Each 1% of volume changes a by 0.27%, b by 0.35% and c by 0.38%.", "The integral of the spin density's size, which is 0.34 μB per atom, changes by −17.97% when squeezed and by +7.16% when stretched. Those make no single slope, as where the spin state changes. The squeezed side alone gives a d ln m/d ln V of 8.98 and the stretched side 3.58, and neither counts as a result.", "Its elastic constants give a hydrostatic bulk modulus of 167 GPa instead, so the modulus and any slopes are rough."]}, "run_times": {"this_property": ["r²SCAN relaxation in a fixed cell, 9 runs (24 atoms, 240 k-points, spin-polarised): from 2.6 min (1 step) to 6.2 min (4 steps) on 16 vCPUs (Intel Xeon), summing to 36 min."]}}